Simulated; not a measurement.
{"property": "capture of carriers at a defect's level", "host": "diamond", "formula": "C", "space_group": "Fd-3m", "defect": "Al on a site of C next to Be on a site of C", "symbol": "Al_C–Be_C", "level": "(+1/0)", "series": ["Capture at the levels of Al_C–Be_C in diamond", "Capture at the (+1/0) level of Al_C in diamond, alone and with a neighbouring defect", "Capture at the (+1/0) level of Be_C in diamond, alone and with a neighbouring defect"], "method": "Every value is calculated by DFT, and not measured, in our plane-wave PAW DFT code. Each is under its method's name: the screened hybrid HSE06; DD-r²SCAN, which is r²SCAN with a share of 1/ε∞ = 0.173 of unscreened exact exchange; the middle-range hybrid HISS; or plain r²SCAN, whose gap is too narrow. The cell has 216 sites, on r²SCAN's lattice, with a shifted 2×2×2 k-mesh and smooth cutoffs centred on 390 eV (HSE06, DD-r²SCAN, HISS and r²SCAN). Each charge's start came from a search of many sites, shapes and spins in r²SCAN and HSE06, on an earlier build. HSE06 relaxed those starts. To find two states that a downhill path joins, one charge's structure is then given the other charge and relaxed. Each method relaxed both states at those spins, and followed each along the line through the minima, with closed shells kept unpolarised. Lower electronic states were searched for at both minima's structures, and not at the other points. The points take a looser SCF tolerance than the default, which moved a test's energy by under 0.2 meV. Where the carrier leaves its orbital on the defect, the difference of the two curves is extended as a straight line. Levels have Kumagai and Oba's correction (Phys. Rev. B 89, 195205), and count from that method's own band edges. Cross-sections follow Alkauskas, Yan and Van de Walle (Phys. Rev. B 90, 075202), on each method's anharmonic curves. All take HSE06's electron–phonon coupling with the bands within 26 meV of the edge, uncorrected for the cell's charge, and a point charge's Sommerfeld factor at HSE06's harmonic mean mass. That analysis is by our own code. There is no spin–orbit coupling, dispersion term, vibrational entropy or narrowing of the gap by vibrations.", "lab_check": {"result": "This kind missed most of the marks that were set before it was compared with measurements. Only its levels passed. The figures are HSE06's, mostly for Si, Ge and GaN, and no gate oxide or silicon nitride was checked.", "levels": "Passed in HSE06 and DD-r²SCAN, and missed in the other two. 55 of 57 were found, and missed by 0.13 eV on average (10% of the gap), and by up to 0.67. DD-r²SCAN's missed by 0.13, HISS's by 0.18 and r²SCAN's by 0.28. Differences within a host missed by 0.14 eV, which is 90% of their mean size, though those over 0.2 eV had the right sign in 93% of pairs. The only three in oxides (Ga₂O₃ and ZnO) were all about 0.4 eV too shallow (34 to 71% of their depth). HSE06's gaps of GaN and AlN are 8% too narrow, and the other hybrids' 5 to 16% too wide. Oxides' gaps may be further off.", "relaxation_energies": "Missed. 20 were too large by 0.17 eV on average (53% of the measured mean), as an offset and not a factor, and the other hybrids' were larger still. In GaN about 0.07 eV of that comes from how the measured ones are defined. Changes within a host were good to 28%, and those over 0.1 eV had the right sign in 96% of pairs. Ten phonon energies were 37% too low, largely as they leave out the ions beyond the cell.", "light": "Missed. All 16 energies were too low, by 0.45 eV on average (17%; DD-r²SCAN's missed by 12% and HISS's by 11%) and by up to 1.3 in ZnO, though changes over 0.2 eV within a host all had the right sign. Ten widths in GaN were within 11% on average, but their order was unreliable.", "cross_sections": "Missed badly. 30 of 44 got a value. The 16 that release under three times their relaxation energy were off by a median factor of 10, and by up to 10⁵. The other 14 were off by a median factor of about 6,000, and by up to 10¹⁰ or more, nearly all too low, as were all 7 at attractive centres.", "barriers": "Missed. The cross-sections' own had a value for only 11, which missed by 0.02 eV on average, or as much as their size. Of the 16 classical barriers on the curves, 8 were under 0.1 eV, and the rest were 0.12 to 2.3 eV. So a high barrier or a small cross-section here doesn't show that the real capture is slow."}, "known_error": "A random sample, of 69 levels of 25 defects, was repeated in HSE06 in a cell about twice as large, at one k-point. In gaps over 2 eV the levels moved by 0.3% of the gap on average, the relaxation energies by 1.5% of their mean and the barriers by 5% of theirs. In narrower gaps those were 1.3%, 7% and 27%, the last mostly in a few cases. Cross-sections typically moved under twofold, but at worst by over 10⁵ (in Ge). By the later, fuller set of those repeats, about one in nine distances between the minima, and one in seven Huang–Rhys factors, moved by 10% or more. Searching 26 crossings in all coordinates changed their barriers by about 20% of their mean, and lowered 5 by over 0.1 eV. In a small cell, VASP's HSE06 repeated 172 sums of the two relaxation energies to 0.3% of their mean in the wider gaps, and to 0.5% in the narrower. In one more it ended in another electronic state, and was 55% higher. A barrier that rests on an extended curve is rough. Searching 61 defects again, with three times the random moves, found a lower state at 7 of their 183 stable charges (4%).", "definitions": "Q is the mass-weighted distance along the straight line from the higher charge's minimum (x = 0) to the lower's (x = 1). A charge's relaxation energy is its energy at the other's structure above its own minimum. Its phonon energy is from the cell's curvature along Q about that minimum, and its Huang–Rhys factor counts the phonons in its relaxation. A barrier on the curves is the least classical energy at which the two states meet, with the carrier at its band's edge. Tunnelling or a crossing off the line can make a real activation energy far lower, and a repulsive centre's field adds to it. Marcus's is (released − λ)²/4λ, for the mean relaxation energy λ, where the two are within twofold. A capture is inverted if it releases more than the final charge's relaxation energy. Light's energies are vertical ones, between the level and that band's edge. They're given where they lie in the gap and both charges keep the carrier on the defect, and don't show that it glows. A width is at half height, for a Gaussian. It takes one vibration along the line for all those in the cell, and so is narrower than they would give wherever soft and stiff ones both take part. A cross-section is for direct capture by many phonons alone, into one final structure, and is the coefficient over √(3kT/m), with the density-of-states mass. It leaves out capture through excited or hydrogen-like states, other vibrations, Auger capture and light, so a real one can be far larger. The carrier is taken to be in its band, though many oxides trap holes by themselves. A host's atom between the sites, with an empty site beside it, has sometimes just swung aside by about 1 Å, with its bonds whole. A small v is a vacancy.", "band_gap_eV": {"HSE06": 5.29, "DD-r²SCAN": 5.59, "HISS": 6.02, "r²SCAN": 4.36}, "level_above_valence_band_eV": {"HSE06": 0.54, "DD-r²SCAN": 0.66, "HISS": 0.74, "r²SCAN": 0.19}, "distance_between_the_minima_u½Å": {"HSE06": 0.67, "DD-r²SCAN": 0.69, "HISS": 0.78, "r²SCAN": 0.57}, "longest_move_of_an_atom_Å": {"HSE06": 0.1, "DD-r²SCAN": 0.1, "HISS": 0.12, "r²SCAN": 0.08}, "states": [{"charge": 1, "net_spin_μB": 2, "structure_in_HSE06": "One Be lies 0.99 Å from a 4-fold site of C, with 9 C at 1.66 to 2.16 Å and 1 Al at 1.93 Å. One Al lies 0.60 Å from a 4-fold site of C, with 1 Be at 1.93 Å and 6 C at 1.98 to 2.13 Å. Those two atoms are 1.93 Å apart.", "relaxation_energy_eV": {"HSE06": 0.24, "DD-r²SCAN": 0.26, "HISS": 0.33, "r²SCAN": 0.17}, "phonon_energy_meV": {"HSE06": 67, "DD-r²SCAN": 67, "HISS": 67, "r²SCAN": 66}, "Huang_Rhys_factor": {"HSE06": 3.7, "DD-r²SCAN": 3.9, "HISS": 5.0, "r²SCAN": 2.5}}, {"charge": 0, "net_spin_μB": 1, "structure_in_HSE06": "One Be lies 0.91 Å from a 4-fold site of C, with 6 C at 1.63 to 1.89 Å and 1 Al at 1.94 Å. One Al lies 0.51 Å from a 4-fold site of C, with 6 C at 1.88 to 2.20 Å and 1 Be at 1.94 Å. Those two atoms are 1.94 Å apart.", "relaxation_is_a_rough_one_from_an_extended_curve_in": "r²SCAN", "relaxation_energy_eV": {"HSE06": 0.28, "DD-r²SCAN": 0.31, "HISS": 0.38, "r²SCAN": 0.16}, "phonon_energy_meV": {"HSE06": 74, "DD-r²SCAN": 75, "HISS": 75, "r²SCAN": 73}, "Huang_Rhys_factor": {"HSE06": 3.8, "DD-r²SCAN": 4.1, "HISS": 5.1, "r²SCAN": 2.2}}], "electron_capture": {"reaction": "Al_C–Be_C(+1) + e⁻ → Al_C–Be_C(0)", "centre": "attractive", "energy_released_eV": {"HSE06": 4.76, "DD-r²SCAN": 4.93, "HISS": 5.28, "r²SCAN": 4.17}, "barrier_rests_on_an_extended_curve_in": "HSE06, DD-r²SCAN, HISS and r²SCAN", "barrier_on_the_curves_eV": {"HSE06": "over 2.5", "DD-r²SCAN": "over 2.5", "HISS": "over 2.5", "r²SCAN": "over 2.5"}, "Marcus's_barrier_eV": {"HSE06": "over 2.5", "DD-r²SCAN": "over 2.5", "HISS": "over 2.5", "r²SCAN": "over 2.5"}, "emitted_light_eV": {"HSE06": 4.47, "DD-r²SCAN": 4.62, "HISS": 4.9}, "its_width_at_0_K_eV": {"HSE06": 0.34, "DD-r²SCAN": 0.36, "HISS": 0.4}, "absorbed_light_that_frees_the_carrier_eV": {"HSE06": 5.0, "DD-r²SCAN": 5.19, "HISS": 5.61, "r²SCAN": 4.33}, "doubts_on_the_cross_section": "In HSE06 the capture releases over three times its relaxation energy, where one vibration gives far too little, and other routes usually take over. An attractive centre often captures much faster through its hydrogen-like states.", "direct_multiphonon_cross_section_at_300_K_cm²": {"HSE06": "under 1e-24", "DD-r²SCAN": "under 1e-24", "HISS": "under 1e-24", "r²SCAN": "under 1e-24"}, "in_HSE06": {"coupling_eV_per_u½Å": 0.017, "coupling_taken_at": "Al_C–Be_C(0)", "Sommerfeld_factor_at_300_K": 17.0}}, "hole_capture": {"reaction": "Al_C–Be_C(0) + h⁺ → Al_C–Be_C(+1)", "centre": "neutral", "energy_released_eV": {"HSE06": 0.54, "DD-r²SCAN": 0.66, "HISS": 0.74, "r²SCAN": 0.19}, "barrier_rests_on_an_extended_curve_in": "DD-r²SCAN and HISS", "barrier_on_the_curves_eV": {"r²SCAN": 0.0}, "Marcus's_barrier_eV": {"HSE06": 0.07, "DD-r²SCAN": 0.12, "HISS": 0.1, "r²SCAN": 0.0}, "emitted_light_eV": {"HSE06": 0.3, "DD-r²SCAN": 0.4, "HISS": 0.41}, "its_width_at_0_K_eV": {"DD-r²SCAN": 0.3}, "absorbed_light_that_frees_the_carrier_eV": {"HSE06": 0.82, "DD-r²SCAN": 0.96, "HISS": 1.12}, "direct_multiphonon_cross_section_at_300_K_cm²": {"HSE06": 7.5e-15, "DD-r²SCAN": 2.2e-15, "HISS": 3.8e-15, "r²SCAN": 2.6e-14}, "its_range_among_the_hybrids_in_decades": 0.5, "in_HSE06": {"coupling_eV_per_u½Å": 0.17, "coupling_taken_at": "Al_C–Be_C(+1)", "Sommerfeld_factor_at_300_K": 1.0, "coefficient_at_300_K_cm³_per_s": 1.1e-07, "cross_section_cm²": {"150 K": 9.5e-15, "450 K": 7.4e-15}, "its_activation_energy_near_300_K_eV": 0.0}}, "agreement_between_methods": {"the_level_lies": {"in the gap's lower half": "HSE06, DD-r²SCAN, HISS and r²SCAN"}, "the_lower_barrier_on_the_curves_is": {"the hole's": "HSE06, DD-r²SCAN, HISS and r²SCAN"}, "the_electron's_capture_is": {"inverted": "HSE06, DD-r²SCAN, HISS and r²SCAN"}, "the_hole's_capture_is": {"inverted": "HSE06, DD-r²SCAN, HISS and r²SCAN"}, "range_of_λ_among_the_hybrids_as_percent_of_its_mean": 31}, "atoms_in_HSE06": {"orbital_that_takes_the_carrier": "By Löwdin's projections at x = 0.5 and one k-point, which can make like atoms differ, it has 24% on C7 (mostly p) and 24% on C8 (mostly p), and 12% on the half of the atoms that is furthest from the defect.", "bonds_and_near_distances_that_change_most_Å_from_+1_to_0": ["C7–Al1 1.977 → 1.883", "C8–Al1 1.977 → 1.884", "C1–Al1 2.127 → 2.205", "C3–Al1 2.127 → 2.204", "C6–Be1 1.843 → 1.892", "C4–Be1 1.843 → 1.886"], "columns": "atom | place at x = 0, in Å from the defect's middle | move to x = 1, in Å | moments at x = 0 and 1, in μB", "nearest_atoms": ["Be1 | -0.56 0.56 -0.56 | 0.04 -0.05 0.05 | 0.01 0.01", "Al1 | 0.56 -0.56 0.56 | 0.09 -0.03 0.03 | 0.15 0.08", "C1 | -0.91 0.91 1.02 | 0.00 0.00 0.00 | 0.03 0.01", "C2 | 1.02 0.91 -0.91 | 0.00 0.00 0.00 | 0.03 0.02", "C3 | -0.91 -1.02 -0.91 | 0.00 0.00 0.00 | 0.03 0.01", "C4 | -1.79 1.79 0.05 | 0.00 0.00 0.00 | 0.00 0.00", "C5 | -1.79 -0.05 -1.79 | 0.00 0.00 0.00 | 0.00 0.00", "C6 | 0.05 1.79 -1.79 | 0.00 -0.01 0.01 | 0.00 0.00", "C7 | 1.88 -1.88 -0.09 | -0.04 0.00 -0.01 | 0.29 0.06", "C8 | 1.88 0.09 1.88 | -0.04 0.01 0.00 | 0.29 0.07", "C9 | -0.09 -1.88 1.88 | -0.01 -0.01 0.01 | 0.29 0.32"]}, "curves_in_HSE06": {"columns": "x | Q in u½Å | the cell's energy in eV above its own minimum, of Al_C–Be_C(+1) | of Al_C–Be_C(0). Brackets mark a point that the curve leaves out, as one charge's electrons are changing their state there or before it, and a dash one that wasn't obtained.", "points": ["-3.38 | -2.28 | 2.597 | –", "-2.46 | -1.65 | 1.394 | –", "-1.59 | -1.07 | 0.593 | –", "-0.76 | -0.51 | 0.137 | (0.525)", "0.00 | 0.00 | 0.000 | 0.282", "0.25 | 0.17 | 0.015 | 0.161", "0.50 | 0.34 | 0.061 | 0.072", "0.75 | 0.50 | 0.137 | 0.018", "1.00 | 0.67 | 0.244 | 0.000", "1.69 | 1.14 | 0.701 | 0.147", "2.40 | 1.61 | (1.395) | 0.609", "3.10 | 2.08 | (2.330) | 1.405", "3.83 | 2.58 | – | 2.599"]}, "host_crystal": {"primitive_cell_Å": ["0.0000 1.7799 -1.7799", "-1.7799 -1.7799 0.0000", "0.0000 1.7799 1.7799"], "supercell_matrix": [[-3, 0, 3], [-3, 0, -3], [-3, -6, -3]], "nearest_image_Å": 10.7, "means_over_directions_in_r²SCAN": {"optical_permittivity": 5.78, "static_permittivity": 5.78}, "masses_of_one_band_and_valley_in_HSE06": {"electron": {"density_of_states": 0.48, "harmonic_mean": 0.37}, "hole": {"density_of_states": 0.61, "harmonic_mean": 0.33}}}, "run_times": ["HSE06 relaxation and search for lower electronic states in our DFT code, 3 runs (216 atoms): 26 to 37 s each on one H100.", "HSE06 in our DFT code: both charges' relaxations, the points of both curves, and the searches for lower electronic states (216 atoms): 277 s on one H100.", "HSE06 relaxation of the perfect supercell, and band edges in the primitive cell, in our DFT code (216 atoms): 9 s on one H200.", "HSE06 electron–phonon couplings with the band edges in our DFT code (216 atoms): 153 s on one H100.", "DD-r²SCAN in our DFT code: both charges' relaxations, the points of both curves, and the searches for lower electronic states (216 atoms): 264 s on one H100.", "DD-r²SCAN relaxation of the perfect supercell, and band edges in the primitive cell, in our DFT code (216 atoms): 15 s on one H200.", "HISS in our DFT code: both charges' relaxations, the points of both curves, and the searches for lower electronic states (216 atoms): 256 s on one H100.", "HISS relaxation of the perfect supercell, and band edges in the primitive cell, in our DFT code (216 atoms): 27 s on one H200.", "r²SCAN in our DFT code: both charges' relaxations, the points of both curves, and the searches for lower electronic states (216 atoms): 1,278 s on 32 vCPUs (AMD EPYC 9755).", "r²SCAN relaxation of the perfect supercell, and band edges in the primitive cell, in our DFT code (216 atoms): 27 s on 32 vCPUs (Intel Xeon)."]}